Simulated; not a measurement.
{"formula": "Sr2CaZn4Ga3", "space_group": "P-4m2", "property": "Bader charges", "method": {"name": "r²SCAN, with Bader's analysis of the density", "program": "our DFT code", "known_error": "In our tests on over 100 crystals, our DFT code's and VASP's mean charges of an element differed by 0.01 e in the median, and by about 0.3 e at most, in perchlorates, where our DFT code's match a calculation with all the electrons."}, "notes": ["Sites are numbered by element in the order of the structure's list, and are given only where an element's atoms differ by 0.05 e or more.", "A Bader charge is not an oxidation state: in a salt it's usually smaller, and in an alloy it also counts how the atoms share the space.", "Our own script averages the atoms' charges, and gives any maximum of the density on a bond between two like atoms of a non-metal or metalloid to those atoms.", "Electrons between the atoms, as in an electride, count as an atom's unless the density has a maximum there."], "values": {"mean_charges_e": {"Sr": 1.35, "Ca": 1.26, "Zn": -0.47, "Ga": -0.69}, "charges_of_unlike_sites_e": {"Zn1": -0.19, "Zn2": -0.18, "Zn3": -0.76, "Ga1": -0.89, "Ga2": -0.59}, "mean_basin_volumes_Å3": {"Sr": 20.3, "Ca": 14.9, "Zn": 23.0, "Ga": 25.9}}, "structure": {"cell": {"a": 4.414, "c": 11.569}, "sites": [["Sr", "2g", 0, 0.5, 0.2784], ["Ca", "1a", 0, 0, 0], ["Zn", "1c", 0.5, 0.5, 0.5], ["Zn", "1d", 0, 0, 0.5], ["Zn", "2g", 0, 0.5, 0.839], ["Ga", "1b", 0.5, 0.5, 0], ["Ga", "2g", 0, 0.5, 0.6212]], "relaxed_in": "r²SCAN", "starting_structure": "a calculated one from the Alexandria database"}, "ground_state": {"method": "r²SCAN", "program": "our DFT code", "energy_above_hull_meV_per_atom": 100, "magnetic_order": "none"}, "run_times": {"this_property": ["Our DFT code, r²SCAN single point with Bader charges (10 atoms, 384 k-points): 63 s on 4 vCPUs (Intel Xeon)."]}}